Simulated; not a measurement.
{"formula": "Li8Bi2PdO10", "space_group": "C2/m", "property": "spin–orbit splittings at the band edges", "method": {"name": "r²SCAN with spin–orbit coupling", "program": "dft", "known_error": "In our tests on 11 semiconductors with no atom heavier than tellurium, r²SCAN's split-off energies were typically 5% under the measured ones (in Carrier and Wei, arXiv:cond-mat/0403409), while its gaps are usually too narrow, and its spin splittings have had only one test against measurement (Sakano et al., arXiv:1205.3005)."}, "notes": ["The bands, and so the gap, were made self-consistent with spin–orbit coupling, with no atom moved.", "The crystal has an inversion, which with time reversal keeps every level twofold, so no band's spins are split.", "Coordinates of k are in the reciprocal axes of the conventional cell.", "The remaining notes are on the crystal's structure and ground state.", "In our tests on compounds of Rh, Ir, Pd, Pt or Au with oxygen or a halogen, the gap in r²SCAN was typically 30 to 50% narrower than HSE06's, which may itself be too wide."], "structure": {"cell": {"a": 9.665, "b": 4.212, "c": 11.031, "beta": 105.58}, "sites": [["Li", "4i", 0.0831, 0, 0.613], ["Li", "4i", 0.2484, 0, 0.907], ["Li", "4i", 0.3798, 0, 0.5391], ["Li", "4i", 0.4513, 0, 0.1972], ["Bi", "4i", 0.1834, 0, 0.2804], ["Pd", "2a", 0, 0, 0], ["O", "4i", 0.0362, 0, 0.8299], ["O", "4i", 0.1293, 0, 0.4463], ["O", "4i", 0.2121, 0, 0.0917], ["O", "4i", 0.326, 0, 0.7389], ["O", "4i", 0.4002, 0, 0.3592]], "relaxed_in": "r²SCAN", "starting_structure": "a measured one from the Crystallography Open Database"}, "values": {"r²SCAN_gap_without_the_coupling_eV": 1.5, "r²SCAN_gap_with_the_coupling_eV": 1.48, "valence_top_at": "near k = (0, 0.58, 0)", "conduction_bottom_at": "Γ", "valence_spin_splitting_meV": 0, "valence_spin_splitting_coefficient_α_eV_Å": 0, "conduction_spin_splitting_meV": 0, "conduction_spin_splitting_coefficient_α_eV_Å": 0}, "ground_state": {"method": "r²SCAN", "program": "dft", "energy_above_hull_meV_per_atom": 0, "magnetic_order": "none"}, "notes_on_the_results": {"notes": ["Without the coupling, neither edge is a threefold level that lies clear of the other bands, so no split-off energy is given."]}, "run_times": {"this_property": ["r²SCAN+SOC single point with band energies (21 atoms, 48 k-points, with a search for the band edges over many further k-points): 16 s on 16 vCPUs (AMD EPYC)."]}}